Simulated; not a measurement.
{"formula": "CrAsF", "space_group": "C2/m", "property": "magnetic ground state among collinear orders", "method": {"name": "r²SCAN+rVV10", "program": "dft", "known_error": "On oxides and halides that come out as metals without a U in our tests, it told rightly whether a magnet has a net moment or is an antiferromagnet in 25 of 44, and gave moments to 32 of 38 that have no magnetic order. Its competing phases and elements may have used any of our builds. Put on one zero, their energies agreed within 0.13 meV per atom in nine of ten, but about one magnetic run in fifty ended in another state."}, "notes": ["The moments are spins alone, and a site's is that within a sphere whose radius is about 0.4 of its atom's shortest bond.", "A label such as Cr2 counts that element's sites, in the structure's order.", "Plain r²SCAN's moments in the antiferromagnetic metals that we tested were about right where the measured ones are large, but 1 to 2 μB too high where those are about 2 μB or less. Plain r²SCAN also gives moments, small or large, to many metals that have no magnetic order.", "Without a U, r²SCAN+rVV10 can turn an insulating oxide or halide with moments into a metal.", "r²SCAN's large moments on Cr made several metals' volumes over 5% too large in our tests."], "caution": "Some of these results are doubtful; see the notes after them.", "structure": {"cell": {"a": 6.235, "b": 21.652, "c": 3.1, "beta": 118.32}, "sites": [["Cr", "4g", 0, 0.2014, 0], ["Cr", "4i", 0.2452, 0, 0.7456], ["As", "4g", 0, 0.0767, 0], ["As", "4h", 0, 0.4253, 0.5], ["F", "8j", 0.2268, 0.2025, 0.7201]], "relaxed_in": "r²SCAN+rVV10", "starting_structure": "a calculated one from the Alexandria database"}, "values": {"magnetic_order": "antiferromagnetic", "kind_of_order_is_decided_in_this_method": false, "net_moment_μB_per_formula_unit": 0.0, "site_moments_μB": {"Cr2": [2.87, -2.87], "Cr1": [2.91, -2.91], "As1": [0.05, -0.05]}, "list_of_orders_from_another_structure_or_filling": [{"order": "spins opposed in none of the Cr–Cr pairs at 2.99 Å, all of the bridged Cr–Cr pairs at 3.12 Å, all of the other Cr–Cr pairs at 3.12 Å and none of the Cr–Cr pairs at 6.23 Å", "energy_meV_per_magnetic_atom": -131}, {"order": "spins opposed in none of the Cr–Cr pairs at 2.99 Å, all of the bridged Cr–Cr pairs at 3.12 Å, all of the other Cr–Cr pairs at 3.12 Å and half of the Cr–Cr pairs at 6.23 Å", "energy_meV_per_magnetic_atom": -130}, {"order": "spins opposed in none of the Cr–Cr pairs at 2.99 Å, all of the bridged Cr–Cr pairs at 3.12 Å, all of the other Cr–Cr pairs at 3.12 Å and 1/4 of the Cr–Cr pairs at 6.23 Å", "energy_meV_per_magnetic_atom": -127}, {"order": "the ground state's order (spins opposed in all of the Cr–Cr pairs at 2.99 Å, half of the bridged Cr–Cr pairs at 3.12 Å, half of the other Cr–Cr pairs at 3.12 Å and 1/4 of the Cr–Cr pairs at 6.23 Å)", "energy_meV_per_magnetic_atom": -58}, {"order": "parallel spins", "energy_meV_per_magnetic_atom": 0}]}, "ground_state": {"method": "r²SCAN+rVV10", "program": "dft", "energy_above_hull_meV_per_atom": 268}, "notes_on_the_results": {"notes": ["By their coarse meshes of k-points, the list's energies can be several meV off.", "The runs in the list of orders had another structure, spin state or filling of the orbitals than the ground state, so their energies don't measure the coupling of its spins.", "The crystal's relaxation began in space group Amm2 with 6 atoms in the primitive cell, and didn't keep that symmetry.", "The magnetic order is undecided, since the orders that were compared may have ended in different structures or states. The values are for the one that ends lowest. Spins are opposed in all of the Cr2–Cr2 pairs at 2.69 Å and in none at 2.80 Å.", "This is the lowest state found from 26 collinear starts. The list's distances and energies, per Cr, are from rougher runs with fewer k-points, on the structure to which parallel spins first relaxed. With the two compared states relaxed and with the full k-points, this state lies 52 meV per Cr below parallel spins. The order that is lowest in the list ends 410 meV per Cr above this one. The list leaves out further rough runs on this state's own structure, in which the closest order of another kind lies 93 meV per Cr above it. The list leaves out further states, from −97 up.", "The list's differences are far larger than the final runs', so its states probably have other fillings of the orbitals, and those differences aren't couplings of the spins."]}}